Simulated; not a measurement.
{"formula": "Rb3Ge2Cl7", "space_group": "I4/mmm", "property": "spin–orbit splittings at the band edges", "method": {"name": "r²SCAN with spin–orbit coupling", "program": "dft", "known_error": "In our tests on 11 semiconductors with no atom heavier than tellurium, r²SCAN's split-off energies were typically 5% under the measured ones (in Carrier and Wei, arXiv:cond-mat/0403409), while its gaps are usually too narrow, and its spin splittings have had only one test against measurement (Sakano et al., arXiv:1205.3005)."}, "notes": ["The bands, and so the gap, were made self-consistent with spin–orbit coupling, with no atom moved.", "The crystal has an inversion, which with time reversal keeps every level twofold, so no band's spins are split.", "Coordinates of k are in the reciprocal axes of the conventional cell.", "The remaining notes are on the crystal's structure and ground state.", "The gap of a halide in r²SCAN+rVV10 is typically 25 to 35% too narrow, by our tests."], "structure": {"cell": {"a": 5.173, "c": 26.547}, "sites": [["Rb", "2a", 0, 0, 0], ["Rb", "4e", 0, 0, 0.1809], ["Ge", "4e", 0, 0, 0.3999], ["Cl", "2b", 0, 0, 0.5], ["Cl", "4e", 0, 0, 0.3023], ["Cl", "8g", 0, 0.5, 0.0971]], "relaxed_in": "r²SCAN+rVV10", "starting_structure": "a calculated one from the Alexandria database"}, "values": {"r²SCAN_gap_without_the_coupling_eV": 1.29, "r²SCAN_gap_with_the_coupling_eV": 1.22, "valence_top_at": "zone-boundary point k = (0.5, 0.5, 0)", "conduction_bottom_at": "zone-boundary point k = (0.5, 0.5, 0)", "valence_spin_splitting_meV": 0, "valence_spin_splitting_coefficient_α_eV_Å": 0, "conduction_spin_splitting_meV": 0, "conduction_spin_splitting_coefficient_α_eV_Å": 0}, "ground_state": {"method": "r²SCAN+rVV10", "program": "dft", "energy_above_hull_meV_per_atom": 38, "magnetic_order": "none"}, "notes_on_the_results": {"notes": ["Without the coupling, neither edge is a threefold level that lies clear of the other bands, so no split-off energy is given."]}, "run_times": {"this_property": ["r²SCAN single point, 2 runs (12 atoms): 11 s (25 k-points) and 11 s (100 k-points) on 4 vCPUs (Intel Xeon).", "r²SCAN single point with band energies, 2 runs (12 atoms, 25 k-points): 13 s (bands at 8 k-points) and 16 s (bands at 31 k-points) on 4 vCPUs (Intel Xeon).", "r²SCAN+SOC single point with band energies (12 atoms, 25 k-points, with a search for the band edges over many further k-points): 13 s on 16 vCPUs (Intel Xeon).", "Together these used 6.9 vCPU-minutes."]}}